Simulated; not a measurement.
{"formula": "Li2MgPdO4", "space_group": "P2/m", "property": "spin–orbit splittings at the band edges", "method": {"name": "r²SCAN with spin–orbit coupling", "program": "dft", "known_error": "In our tests on 11 semiconductors with no atom heavier than tellurium, r²SCAN's split-off energies were typically 5% under the measured ones (in Carrier and Wei, arXiv:cond-mat/0403409), while its gaps are usually too narrow, and its spin splittings have had only one test against measurement (Sakano et al., arXiv:1205.3005)."}, "notes": ["The bands, and so the gap, were made self-consistent with spin–orbit coupling, with no atom moved.", "The crystal has an inversion, which with time reversal keeps every level twofold, so no band's spins are split.", "Coordinates of k are in the reciprocal axes of the conventional cell.", "The remaining notes are on the crystal's structure and ground state.", "In our tests on compounds of Rh, Ir, Pd, Pt or Au with oxygen or a halogen, the gap in r²SCAN was typically 30 to 50% narrower than HSE06's, which may itself be too wide."], "structure": {"cell": {"a": 5.088, "b": 2.982, "c": 5.101, "beta": 108.72}, "sites": [["Li", "1a", 0, 0, 0], ["Li", "1f", 0, 0.5, 0.5], ["Mg", "1e", 0.5, 0.5, 0], ["Pd", "1g", 0.5, 0, 0.5], ["O", "2m", 0.2654, 0, 0.7551], ["O", "2n", 0.2715, 0.5, 0.2705]], "relaxed_in": "r²SCAN", "starting_structure": "a calculated one from the Alexandria database"}, "values": {"r²SCAN_gap_without_the_coupling_eV": 1.14, "r²SCAN_gap_with_the_coupling_eV": 1.15, "valence_top_at": "zone-boundary point k = (0.5, 0, −0.5)", "conduction_bottom_at": "near k = (0.25, 0.29, 0.25)", "valence_spin_splitting_meV": 0, "valence_spin_splitting_coefficient_α_eV_Å": 0, "conduction_spin_splitting_meV": 0, "conduction_spin_splitting_coefficient_α_eV_Å": 0}, "ground_state": {"method": "r²SCAN", "program": "dft", "energy_above_hull_meV_per_atom": 30, "magnetic_order": "none"}, "notes_on_the_results": {"notes": ["Without the coupling, neither edge is a threefold level that lies clear of the other bands, so no split-off energy is given."]}, "run_times": {"this_property": ["r²SCAN+SOC single point with band energies (8 atoms, 120 k-points, with a search for the band edges over many further k-points): 8 s on 16 vCPUs (Intel Xeon)."]}}